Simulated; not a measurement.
{"formula": "Ti3PdZn2", "space_group": "Pmmm", "property": "magnetic moments under pressure", "method": {"name": "r²SCAN, from cells of slightly less and more volume with the shape and atoms relaxed, at 0 K", "program": "dft", "known_error": "In our tests of r²SCAN on three strongly magnetic metals, the net moment's fall with pressure was within 12% of the measured one in two of them, but three times too small in YFe₂, and in 29 crystals whose d ln m/d ln V was 1 or more, another meta-GGA found no magnetic order in half, and typically differed by a factor of two in the rest."}, "notes": ["The remaining notes are on the crystal's structure and ground state.", "r²SCAN can give a metal moments that are too large, or that the real one lacks, and can choose the wrong order."], "caution": "The crystal's structure or ground state is in some doubt; see the notes after the results.", "values": {"log_moment_slope_with_log_volume": 1.01, "hydrostatic_bulk_modulus_GPa": 128}, "structure": {"cell": {"a": 2.809, "b": 3.895, "c": 8.441}, "sites": [["Ti", "1a", 0, 0, 0], ["Ti", "2q", 0, 0, 0.3326], ["Pd", "1h", 0.5, 0.5, 0.5], ["Zn", "2t", 0.5, 0.5, 0.1675]], "relaxed_in": "r²SCAN", "starting_structure": "a calculated one from the Alexandria database"}, "ground_state": {"method": "r²SCAN", "program": "dft", "energy_above_hull_meV_per_atom": 26, "magnetic_order": "antiferromagnetic"}, "notes_on_the_results": {"notes": ["With 2% less and more volume (steps of 0.02 in ln V), and the shape and atoms relaxed, in the same magnetic order, the pressure changes by +2.67 and −2.44 GPa, which is a bulk modulus of 128 GPa. Each 1% of volume changes a by 0.37%, b by 0.25% and c by 0.38%.", "The integral of the spin density's size, which is 0.47 μB per atom, changes by −1.95% when squeezed and by +2.08% when stretched, so d ln m/d ln V is 1.01.", "The remaining notes are on the crystal's structure and ground state.", "The crystal's relaxation began in space group P4/mmm with 6 atoms in the primitive cell, and didn't keep that symmetry.", "Against the structure on which the magnetic orders were first compared, the lowest one's relaxation strains the crystal by up to 19.0%."]}, "run_times": {"this_property": ["r²SCAN relaxation in a fixed cell, 8 runs (12 atoms, 500 k-points, spin-polarised): from 27 s (1 step) to 75 s (3 steps) on 16 vCPUs, summing to 5.9 min."]}}